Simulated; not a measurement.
{"formula": "YZn2Ga", "space_group": "P6_3/mmc", "property": "Bader charges", "method": {"name": "r²SCAN, with Bader's analysis of the density", "program": "our DFT code", "known_error": "In our tests on over 100 crystals, our DFT code's and VASP's mean charges of an element differed by 0.01 e in the median, and by about 0.3 e at most, in perchlorates, where our DFT code's match a calculation with all the electrons."}, "notes": ["A Bader charge is not an oxidation state: in a salt it's usually smaller, and in an alloy it also counts how the atoms share the space.", "Our own script averages the atoms' charges, and gives any maximum of the density on a bond between two like atoms of a non-metal or metalloid to those atoms.", "Electrons between the atoms, as in an electride, count as an atom's unless the density has a maximum there."], "structure": {"cell": {"a": 4.295, "c": 9.262}, "sites": [["Y", "2c", "1/3", "2/3", 0.25], ["Zn", "4f", "1/3", "2/3", 0.5868], ["Ga", "2a", 0, 0, 0]], "relaxed_in": "r²SCAN", "starting_structure": "a calculated one from the Alexandria database"}, "values": {"mean_charges_e": {"Y": 1.6, "Zn": -0.5, "Ga": -0.6}, "mean_basin_volumes_Å3": {"Y": 16.2, "Zn": 18.2, "Ga": 21.2}}, "ground_state": {"method": "r²SCAN", "program": "our DFT code", "energy_above_hull_meV_per_atom": 108, "magnetic_order": "none"}, "run_times": {"this_property": ["Our DFT code, r²SCAN single point with Bader charges (8 atoms, 864 k-points): 35 s on 4 vCPUs (Intel Xeon)."]}}